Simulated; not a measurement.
{"formula": "MgP2", "space_group": "Pna2_1", "property": "band gap under pressure", "method": {"name": "r²SCAN, from cells of slightly less and more volume with the shape and atoms relaxed, at 0 K", "program": "dft", "known_error": "In our tests of r²SCAN on nine mostly stiff crystals without moments, the gap's dE/d ln V was on average 1.0 eV from the measured one and its dE/dP 7 meV per GPa, though a soft crystal's error per GPa can be many times that."}, "notes": ["The remaining notes are on the crystal's structure and ground state.", "The gap in r²SCAN is typically 20 to 30% too narrow, by our tests."], "caution": "Some of these results are doubtful; see the notes after them.", "values": {"gap_slope_with_pressure_meV_per_GPa": -17.9, "gap_slope_with_log_volume_eV": 1.05, "least_direct_gap_slope_with_log_volume_eV": 0.87, "hydrostatic_bulk_modulus_GPa": 58.6}, "structure": {"cell": {"a": 9.845, "b": 5.373, "c": 5.243}, "sites": [["Mg", "4a", 0.1481, 0.1017, 0], ["P", "4a", 0.0047, 0.7274, 0.1435], ["P", "4a", 0.122, 0.4465, 0.3429]], "relaxed_in": "r²SCAN", "starting_structure": "a calculated one from the Alexandria database"}, "ground_state": {"method": "r²SCAN", "program": "dft", "energy_above_hull_meV_per_atom": 63, "band_gap_eV": 1.55, "magnetic_order": "none"}, "notes_on_the_results": {"notes": ["With 2% less and more volume (steps of 0.02 in ln V), and the shape and atoms relaxed, the pressure changes by +1.22 and −1.13 GPa, which is a bulk modulus of 58.6 GPa. Each 1% of volume changes a by 0.29%, b by 0.36% and c by 0.35%.", "The r²SCAN gap changes by −23 meV when squeezed and by +19 meV when stretched, so dE/d ln V is 1.05 eV and dE/dP is −17.9 meV per GPa.", "The least direct gap changes by −19 meV when squeezed and by +15 meV when stretched, so its dE/d ln V is 0.87 eV and its dE/dP is −14.8 meV per GPa.", "A slope of under 1 eV in the volume is within the method's error, so even its sign is unsure."]}, "run_times": {"this_property": ["r²SCAN relaxation in a fixed cell, 6 runs (12 atoms, 144 k-points): from 8 s (1 step) to 21 s (4 steps) on 16 vCPUs (AMD EPYC), summing to 85 s.", "r²SCAN single point with band energies, 3 runs (12 atoms, 36 k-points, bands at 26 k-points): 12 to 13 s each on 4 vCPUs (AMD EPYC), summing to 37 s.", "Together these used 25 vCPU-minutes."]}}